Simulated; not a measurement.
{"formula": "TiTe3O8", "space_group": "Ia-3", "property": "electric field gradients and quadrupole couplings", "method": {"name": "r²SCAN", "program": "dft", "known_error": "In our tests on 74 crystals, 83 quadrupole couplings of various elements lay typically 10% from the measured ones, and within 25% four times in five, though small ones can be far off."}, "notes": ["The gradients are for atoms at rest. Vzz is the tensor's principal value of largest size. A coupling is the size of eQVzz/h, for the isotope's tabulated quadrupole moment Q (Stone, IAEA, INDC(NDS)-0833, 2021). A site's number counts its element's sites in the structure's order.", "Spin–orbit coupling is left out, which can move the gradients at and beside Te. In our tests it moved some heavy elements' by next to nothing, and Bi's in Bi₂Se₃ by over half.", "The remaining notes are on the crystal's structure and ground state.", "In a wide-gap oxide of Ti, V, Nb, Ta, Mo or W, the gap in r²SCAN is typically 0 to 15% below the measured edge of absorption, by our tests."], "values": {"sites": {"Ti": {"Vzz_1e21_V_per_m2": -0.82, "asymmetry": 0.0, "Vzz_axis": "along ⟨111⟩", "isotope": "49Ti", "quadrupole_coupling_size_MHz": 4.9, "highest_NQR_line_MHz": 1.05}, "Te": {"Vzz_1e21_V_per_m2": -49.9, "asymmetry": 0.48}, "O1": {"Vzz_1e21_V_per_m2": -9.82, "asymmetry": 0.0, "isotope": "17O", "quadrupole_coupling_size_MHz": 6.08, "highest_NQR_line_MHz": 1.82}, "O2": {"Vzz_1e21_V_per_m2": 10.8, "asymmetry": 0.06, "isotope": "17O", "quadrupole_coupling_size_MHz": 6.71, "highest_NQR_line_MHz": 2.01}}}, "structure": {"cell": {"a": 11.061}, "sites": [["Ti", "8a", 0, 0, 0], ["Te", "24d", 0.2071, 0, 0.25], ["O", "16c", 0.1721, 0.1721, 0.1721], ["O", "48e", 0.061, 0.1334, 0.599]], "relaxed_in": "r²SCAN", "starting_structure": "a measured one from the Crystallography Open Database"}, "ground_state": {"method": "r²SCAN", "program": "dft", "energy_above_hull_meV_per_atom": 0, "magnetic_order": "none"}, "notes_on_the_results": {"notes": ["Among the atoms of Ti, Vzz lies along 4 different directions."]}, "run_times": {"this_property": ["r²SCAN single point with electric field gradients (48 atoms, 4×4×4 k-mesh): 12 s on 16 vCPUs (AMD EPYC)."]}}